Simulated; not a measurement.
{"formula": "HgCd3Se4", "space_group": "P-43m", "property": "point defect", "of": {"defect": "interstitial Se"}, "method": {"name": "r²SCAN+rVV10 supercell at one k-point, searched from several starting structures in PBEsol, corrected for its size, and set against HSE06's band edges", "program": "VASP 6.6.1, with our DFT code for the band edges and the permittivity, and pydefect 0.10.1 for the correction"}, "notes": ["Charges from +4 to −2 were calculated, in a supercell of 48 atoms whose images lie 10.6 Å apart. There, at one mean-value k-point, away from Γ, VASP relaxed 23 defect structures with PBEsol, and then, with r²SCAN+rVV10, the best at each charge that the defect held. A relaxation stops, often at its first step in the second functional, once it is predicted to gain under 4 meV more in the first or 8 meV in the second, and that gain is counted. One that runs out of steps may have up to 50 meV left. The size correction (after Kumagai and Oba) uses a static permittivity of 13.1.", "The remaining notes are on the crystal's structure and ground state.", "Without spin–orbit coupling, a narrow gap in r²SCAN+rVV10 of a compound of Sb, Te, Hg or Tl can be too wide as well as too narrow.", "With spin–orbit coupling a gap in r²SCAN+rVV10 is usually too narrow, so it needn't be nearer the real one than the gap without."], "caution": "Some of these results are doubtful; see the notes after them.", "values": {"host_band_gap_eV": 1.07, "stable_charges": [2, 1, 0], "transition_levels": [{"charges": "+2/+1", "above_valence_band_eV": 0.24, "below_conduction_band_eV": 0.82}, {"charges": "+1/0", "above_valence_band_eV": 0.31, "below_conduction_band_eV": 0.76}], "formation_energy_with_fermi_level_at_valence_band_top_eV": {"+3": 1.36, "+2": 0.96, "+1": 1.2, "0": 1.51}, "formation_energy_with_fermi_level_in_mid_gap_eV": 1.51, "growth_for_these_energies": {"favours_the_defect": "most", "chemical_potentials_from_elements_at_0_K_eV": {"Se": 0.0}, "in_equilibrium_with": ["the phases into which the crystal would decompose, in its place", "elemental Se"]}, "opposite_growth": {"chemical_potentials_from_elements_at_0_K_eV": {"Se": -0.51}, "in_equilibrium_with": ["the phases into which the crystal would decompose, in its place", "elemental Hg", "solid HgSe from the Materials Project"], "adds_to_formation_energy_eV": 0.51}, "unpaired_electrons": {"+2": 0, "+1": 1, "0": 0}, "capture_of_a_carrier": {"charge_before": 1, "captures": "electron", "zero_phonon_line_eV": 0.76, "relaxation_energy_eV": 0.26, "mean_phonon_energy_meV": 20, "huang_rhys_factor": 13.2, "classical_barrier_to_nonradiative_capture_eV": 0.23, "emission_peak_if_radiative_eV": 0.49, "emission_width_at_300_K_eV": 0.28}}, "structure": {"cell": {"a": 6.112}, "sites": [["Hg", "1a", 0, 0, 0], ["Cd", "3c", 0, 0.5, 0.5], ["Se", "4e", 0.2516, 0.2516, 0.2516]], "relaxed_in": "r²SCAN+rVV10", "starting_structure": "a calculated one from the Alexandria database"}, "ground_state": {"method": "r²SCAN+rVV10", "program": "our DFT code", "energy_above_hull_meV_per_atom": 9, "magnetic_order": "none"}, "notes_on_the_results": {"notes": ["Aligned by the mean electrostatic potential, HSE06's valence-band top lies 0.26 eV below r²SCAN+rVV10's, and its conduction-band bottom 0.26 eV above r²SCAN+rVV10's, whose gap is 0.55 eV with the supercell's settings. These values leave out spin–orbit coupling, which narrows the ground state's gap by 0.11 eV. Unless it is said below, a deep level stays put while those edges move, so its depth changes by that edge's shift.", "At a charge of 0, it has 1 Se at 2.42 Å and 2 Cd at 2.60 to 2.75 Å, and one Se atom has moved 1.3 Å away from it. At a charge of +1, with one unpaired electron and 74% of the atoms' spin on two Se, it has 1 Se at 2.33 Å and 1 Cd at 2.67 Å, and one Se atom has moved 1.3 Å away from it. At a charge of +2, it has 3 Se at 2.57 to 2.60 Å and 3 Cd at 2.88 to 2.91 Å.", "These energies put the crystal 9 meV per atom above its competing phases of other formulas, which is within the functional's error, so it is taken as level with them, which narrows the chemical potentials' range or fixes them.", "At a charge of +1 the defect can capture an electron from the conduction-band bottom, which frees 0.76 eV. The atoms then move, by 3.7 amu^½ Å in mass-weighted distance, and give 0.26 eV to phonons, so the emission peaks at 0.49 eV. Of that relaxation, 0.09 eV is the correction for the cell's size, mostly for the ions' polarisation beyond it. The motion and its forces are only those within the cell. By the forces that set off that motion, the phonons' mean energy is 20 meV, and so the Huang–Rhys factor is 13. That makes the band 0.17 eV wide at half its height in the cold, and 0.28 eV at 300 K. The two states' parabolas cross 0.23 eV up, which is the classical barrier to capture without light. Any error in HSE06's gap passes into these energies. Stiff modes rule the phonons' mean energy, so the Huang–Rhys factor is a lower bound. In our tests in GaN, this method's emission peaks were 0.15 to 0.9 eV too low.", "That near the valence-band top, and at so high a charge, (+2/+1) may not lie in the gap at all, given the error of the correction for the cell's size.", "With the Fermi level at the valence-band top, the formation energy is 1.96 eV at a charge of +4, 3.83 eV at −1 and 5.70 eV at −2. By these runs those charges are never stable, and in a larger cell the defect may not keep them.", "At a charge of +3, where it isn't stable, the last carriers may be the band's own, which only so small a cell holds near the defect. The level (+2/+1) lies inside r²SCAN's own valence band, and would leave the gap if it moved with that edge to HSE06's. The charge +1 is stable by only 0.03 eV, which is within this method's error, so it may not be stable at all. Each charge's spin was chosen at a k-point that splits degenerate levels, and in PBEsol unless another came close there, so a higher one may be the true one. Only its likeliest places were calculated, so a lower one may have been missed. Only the nearest neighbours are listed, so longer bonds may be left out."], "on_the_method": {"known_error": "This sort of defect wasn't checked systematically, but donors' levels deeper than 0.1 eV were 0.4 eV from measured ones on average, and anion vacancies' 0.6 eV; formation energies were 0.5 eV off for Schottky and Frenkel pairs, nearly all in halides, and a like calculation of neutral oxygen vacancies was 0.8 eV off."}}, "run_times": {"this_property": ["Our DFT code, r²SCAN single point, 2 runs (8 atoms): 7 s (54 k-points) and 10 s (256 k-points) on 4 vCPUs (AMD EPYC).", "Our DFT code, r²SCAN single point with band energies, 2 runs (8 atoms, 5×5×5 k-mesh): 6 s (bands at 2 k-points) and 14 s (bands at 36 k-points) on 4 vCPUs (AMD EPYC).", "Our DFT code, HSE06 single point (8 atoms, 5×5×5 k-mesh): 26 s on 16 vCPUs (AMD EPYC).", "Our DFT code, r²SCAN single point with band energies (8 atoms, 5×5×5 k-mesh, bands at 4 k-points): 6 s on 4 vCPUs (Intel Xeon 6975P-C).", "Our DFT code, r²SCAN DFPT Γ-point phonons, permittivity and Born charges with their ground state (8 atoms, 256 k-points, further k-points of its own for the field's response): 2.3 min on 4 vCPUs (AMD EPYC 9R45).", "pydefect, finite-size charge corrections, 25 runs: 2 to 8 s each on 4 vCPUs (Intel Xeon), summing to 91 s.", "Its runs, timed or not, include those on the perfect crystal, and any on an element, but not those behind its hull of competing phases."]}}